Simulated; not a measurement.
{"series": "the step Si–H–Si → Si–Si + H on a nearby anion, in a cell of charge +1, at the O vacancy of amorphous SiO₂ in a stack of SiO₂ on Si(001) (model 3), by its depth at interface 1, Si(001) under SiO₂", "what_changes": "its depth, and with it the local bonds and strain, which differ from site to site", "about": "These values are gathered from the members' own records, and the series may have further members that aren't given here. A pair of members is compared in the methods that have both. The methods disagree on it if two put it in opposite orders, each by more than any stated margin, and it's otherwise too close to tell if one is within that margin. Signs are counted likewise. A percentage is null where the mean size is within the margin. Agreement between methods doesn't show that they're right.", "quantities": [{"quantity": "the barrier from the start, in eV", "methods_and_checks": ["Plane-wave PAW DFT, with waves that fade out about a cutoff of 510 eV and end at 561, the one k-point (¼, ¼, ¼) and 0.01 eV of Gaussian smearing. A learned potential proposed each route, and r²SCAN and HSE06 each relaxed its ends and its elastic band, unless a member's note says otherwise. The other hybrids are single points on HSE06's path, and the other functionals on r²SCAN's. Each member has its own lowest route, so the partner atoms can differ, as well as what the series changes. A route has a start and an end. Each is this route's own local minimum, with the reactants or the products side by side, and their lowest form can lie well under it. Against 10 measured activation energies of H₂'s reaction with dangling bonds and of the H's loss, with zero-point terms, HSE06 was 0.35 eV off on average (16% of their size). That missed our marks, but beat predicting no change between like cases. The others' mean misses were: HISS 0.36 eV (17%), r²SCAN 0.39 eV (18%). At the Si and Ge of a channel, its barriers counted from H₂ in the gas were on average 0.33 eV too low (21%), and its energies to free an H atom 0.48 eV too high (18%). Some of the measured barriers count from H₂ dissolved in the oxide, which could move that first error by 0.1 eV (6%) either way. Those are all in Si, SiGe, SiC or SiO₂, and no other material's, passivant's or step's energy was checked. On SiO₂ on Si(001) (model 3): The disorder of so small a cell leaves a built-in field of about 0.5 V/nm in the film, in HSE06, which shifts its levels with depth."], "members": [{"member": "at a depth of -0.9 Å (O208, which was bonded to two O and two Si)", "HSE06": 1.8, "HISS": 2.01, "r²SCAN": 1.83}, {"member": "at a depth of 0.1 Å (O203, which was bonded to four O)", "note": "In HSE06 the path passes a well of at least 0.69 eV, so it is more than one step, and only one of its tops was climbed. In r²SCAN the path passes a well of at least 0.77 eV, so it is more than one step, and only one of its tops was climbed.", "HSE06": 1.86, "HISS": 2.09, "r²SCAN": 1.87}, {"member": "at a depth of 5.7 Å (O153, which was bonded to four O)", "HSE06": 2.49, "HISS": 2.76, "r²SCAN": 2.49}], "agreement": {"margin": 0.05, "all methods": {"on_each_member's_sign": {"agree": 3, "disagree": 0}, "on_each_pair's_order": {"agree": 2, "disagree": 0, "too_close_to_tell": 1}}, "HISS against HSE06": {"on_each_member's_sign": {"agree": 3, "disagree": 0}, "on_each_pair's_order": {"agree": 3, "disagree": 0}, "mean_difference": 0.237, "mean_absolute_difference_as_percent_of_the_mean_size": 11.5, "mean_absolute_difference_in_changes_between_members_as_percent_of_their_mean_size": 8.7}, "r²SCAN against HSE06": {"on_each_member's_sign": {"agree": 3, "disagree": 0}, "on_each_pair's_order": {"agree": 2, "disagree": 0, "too_close_to_tell": 1}, "mean_difference": 0.0133, "mean_absolute_difference_as_percent_of_the_mean_size": 0.7, "mean_absolute_difference_in_changes_between_members_as_percent_of_their_mean_size": 4.3}}}, {"quantity": "the reverse barrier, in eV", "methods_and_checks": ["Plane-wave PAW DFT, with waves that fade out about a cutoff of 510 eV and end at 561, the one k-point (¼, ¼, ¼) and 0.01 eV of Gaussian smearing. A learned potential proposed each route, and r²SCAN and HSE06 each relaxed its ends and its elastic band, unless a member's note says otherwise. The other hybrids are single points on HSE06's path, and the other functionals on r²SCAN's. Each member has its own lowest route, so the partner atoms can differ, as well as what the series changes. A route has a start and an end. Each is this route's own local minimum, with the reactants or the products side by side, and their lowest form can lie well under it. Against 10 measured activation energies of H₂'s reaction with dangling bonds and of the H's loss, with zero-point terms, HSE06 was 0.35 eV off on average (16% of their size). That missed our marks, but beat predicting no change between like cases. The others' mean misses were: HISS 0.36 eV (17%), r²SCAN 0.39 eV (18%). At the Si and Ge of a channel, its barriers counted from H₂ in the gas were on average 0.33 eV too low (21%), and its energies to free an H atom 0.48 eV too high (18%). Some of the measured barriers count from H₂ dissolved in the oxide, which could move that first error by 0.1 eV (6%) either way. Those are all in Si, SiGe, SiC or SiO₂, and no other material's, passivant's or step's energy was checked. On SiO₂ on Si(001) (model 3): The disorder of so small a cell leaves a built-in field of about 0.5 V/nm in the film, in HSE06, which shifts its levels with depth."], "members": [{"member": "at a depth of -0.9 Å (O208, which was bonded to two O and two Si)", "HSE06": 1.07, "HISS": 1.19, "r²SCAN": 0.98}, {"member": "at a depth of 0.1 Å (O203, which was bonded to four O)", "note": "In HSE06 the path passes a well of at least 0.69 eV, so it is more than one step, and only one of its tops was climbed. In r²SCAN the path passes a well of at least 0.77 eV, so it is more than one step, and only one of its tops was climbed.", "HSE06": 1.18, "HISS": 1.31, "r²SCAN": 1.07}, {"member": "at a depth of 5.7 Å (O153, which was bonded to four O)", "HSE06": 1.82, "HISS": 1.88, "r²SCAN": 1.76}], "agreement": {"margin": 0.05, "all methods": {"on_each_member's_sign": {"agree": 3, "disagree": 0}, "on_each_pair's_order": {"agree": 3, "disagree": 0}}, "HISS against HSE06": {"on_each_member's_sign": {"agree": 3, "disagree": 0}, "on_each_pair's_order": {"agree": 3, "disagree": 0}, "mean_difference": 0.103, "mean_absolute_difference_as_percent_of_the_mean_size": 7.6, "mean_absolute_difference_in_changes_between_members_as_percent_of_their_mean_size": 9.3}, "r²SCAN against HSE06": {"on_each_member's_sign": {"agree": 3, "disagree": 0}, "on_each_pair's_order": {"agree": 3, "disagree": 0}, "mean_difference": -0.0867, "mean_absolute_difference_as_percent_of_the_mean_size": 6.4, "mean_absolute_difference_in_changes_between_members_as_percent_of_their_mean_size": 6.7}}}, {"quantity": "the reaction energy, in eV", "methods_and_checks": ["Plane-wave PAW DFT, with waves that fade out about a cutoff of 510 eV and end at 561, the one k-point (¼, ¼, ¼) and 0.01 eV of Gaussian smearing. A learned potential proposed each route, and r²SCAN and HSE06 each relaxed its ends and its elastic band, unless a member's note says otherwise. The other hybrids are single points on HSE06's path, and the other functionals on r²SCAN's. Each member has its own lowest route, so the partner atoms can differ, as well as what the series changes. A route has a start and an end. Each is this route's own local minimum, with the reactants or the products side by side, and their lowest form can lie well under it. Against 10 measured activation energies of H₂'s reaction with dangling bonds and of the H's loss, with zero-point terms, HSE06 was 0.35 eV off on average (16% of their size). That missed our marks, but beat predicting no change between like cases. The others' mean misses were: HISS 0.36 eV (17%), r²SCAN 0.39 eV (18%). At the Si and Ge of a channel, its barriers counted from H₂ in the gas were on average 0.33 eV too low (21%), and its energies to free an H atom 0.48 eV too high (18%). Some of the measured barriers count from H₂ dissolved in the oxide, which could move that first error by 0.1 eV (6%) either way. Those are all in Si, SiGe, SiC or SiO₂, and no other material's, passivant's or step's energy was checked. On SiO₂ on Si(001) (model 3): The disorder of so small a cell leaves a built-in field of about 0.5 V/nm in the film, in HSE06, which shifts its levels with depth."], "members": [{"member": "at a depth of -0.9 Å (O208, which was bonded to two O and two Si)", "HSE06": 0.73, "HISS": 0.81, "r²SCAN": 0.85}, {"member": "at a depth of 0.1 Å (O203, which was bonded to four O)", "note": "In HSE06 the path passes a well of at least 0.69 eV, so it is more than one step, and only one of its tops was climbed. In r²SCAN the path passes a well of at least 0.77 eV, so it is more than one step, and only one of its tops was climbed.", "HSE06": 0.68, "HISS": 0.78, "r²SCAN": 0.8}, {"member": "at a depth of 5.7 Å (O153, which was bonded to four O)", "HSE06": 0.67, "HISS": 0.88, "r²SCAN": 0.73}], "agreement": {"margin": 0.05, "all methods": {"on_each_member's_sign": {"agree": 3, "disagree": 0}, "on_each_pair's_order": {"agree": 0, "disagree": 2, "too_close_to_tell": 1}}, "HISS against HSE06": {"on_each_member's_sign": {"agree": 3, "disagree": 0}, "on_each_pair's_order": {"agree": 0, "disagree": 1, "too_close_to_tell": 2}, "mean_difference": 0.13, "mean_absolute_difference_as_percent_of_the_mean_size": 18.8, "mean_absolute_difference_in_changes_between_members_as_percent_of_their_mean_size": null}, "r²SCAN against HSE06": {"on_each_member's_sign": {"agree": 3, "disagree": 0}, "on_each_pair's_order": {"agree": 1, "disagree": 0, "too_close_to_tell": 2}, "mean_difference": 0.1, "mean_absolute_difference_as_percent_of_the_mean_size": 14.4, "mean_absolute_difference_in_changes_between_members_as_percent_of_their_mean_size": null}}}]}